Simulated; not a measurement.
{"material": "A free film of polar orthorhombic (Pca2₁) Hf0.5Zr0.5O2 with (011) faces, 8 layers of cations thick, at -3% biaxial strain, bare", "series": ["A free film of polar orthorhombic (Pca2₁) Hf0.5Zr0.5O2 with (011) faces, 8 layers of cations thick, bare. What changes is the strain.", "A free film of a compound in the phase polar orthorhombic (Pca2₁) with (011) faces, 8 layers of cations thick, at -3% biaxial strain, bare. What changes is the compound.", "A free film of Hf0.5Zr0.5O2 with faces that come from the fluorite cube's {110}, 8 layers of cations thick, at -3% biaxial strain, bare. What changes is the phase and its face.", "A free film of polar orthorhombic (Pca2₁) Hf0.5Zr0.5O2 with (011) faces, 8 layers of cations thick, at -3% biaxial strain. What changes is what cancels the polarisation's bound charge."], "method": "Plane-wave PAW DFT in VASP 6.6.1, with static nuclei and a 600 eV cutoff, on a neutral periodic film of Hf8Zr8O32 with 14 Å of vacuum and a dipole correction. It was cut from the crystal's r²SCAN+rVV10 structure (indexed on a cell of 5.248, 5.039 and 5.061 Å at 90.0°, 90.2° and 90.0°), with a face of 5.091 × 6.928 Å at 89.9°. Hf and Zr fill alternate planes, which cross the film. Energies are on a 2×1 k-mesh that is shifted off Γ. Levels are on a 2×2 one with Γ, which can miss a band's edge, and so are HSE06's energies, as differences from r²SCAN+rVV10's. One-shot HSE06 is HSE06's energy and levels on r²SCAN+rVV10's orbitals, without self-consistency. There is no vibrational energy, substrate or electrode. The learned potential PET-MAD, with an electrostatic term of ours, relaxed 934 arrangements of a face on 2 cuts between the layers of cations, with the inside held, and then 76 whole films. It also relaxed 12 starts made from the forms that like films take at another thickness or strain, in a smaller cell or in a like compound, or from its own with Hf and Zr exchanged. This film comes from such a start. With steps from PET-MAD, r²SCAN+rVV10 relaxed 7 structures, and this is the lowest that keeps the phase. The others ended +0.16, -3.32, -3.41, -3.49, -3.49 and -3.49 eV from it. One that only DFT keeps may have little or no barrier against leaving its phase. No larger cell was searched, and no other phase unless this film or a like one fell into it. Every atom was free, with no symmetry. The other functionals' values are single points on that structure and on its crystal's. By our own marks, a film keeps its phase if at most a twentieth of its middle layers' bonds break, as few are new, and as vectors they lie within 0.35 Å of the crystal's on average. A bond that moves by over 1.2 Å counts as broken.", "known_errors": ["r²SCAN+rVV10's bare surface energies, as means over Wulff shapes, against 17 measured on oxides, nearly all by calorimetry on powders: 28% off on average (our mark is 25%), and 7 are too large in size; the changes between them are 79% off (mark 50%), and 37 of 49 go the right way. This missed our marks. The measurements disagree too: monoclinic ZrO2 has 3.45 J/m² by its heat of solution (Radha et al., 2009), and 1.93 by that of adsorbing water (Drazin and Castro, 2015).", "r²SCAN+rVV10's shifts of the outer atoms, against 18 from diffraction on TiO2, Al2O3, MgO and ZnO: 64% off on average (our mark is 40%), and 12 are too large in size; 16 of 18 have the right sign. This missed our marks.", "The crystals' ionisation energies in HSE06, one-shot or self-consistent, against 9 from photoemission on oxides and GaN: 7% off on average (our mark is 10%), and 3 are too large in size; the changes between them are 71% off (mark 50%), and 24 of 27 go the right way. This missed our marks.", "A search with twice the effort, from another seed, found a lower form, by over 0.02 J/m², in 0 of 40 bare films that keep their phase. The largest gain was 0.00 J/m², or 0% of their mean surface energy.", "The records give the forms so found, but a film with no such start may have missed as much.", "In PBEsol, Quantum ESPRESSO's energies for each area differ from VASP's by 1.1% on average, in 82 of our bare films.", "On average over the 306 of our bare Hf0.5Zr0.5O2 films that had both, one-shot HSE06 differs from self-consistent HSE06 by 0.2% in the energy for each area, +0.05 eV (+0.6%) in the ionisation energy and +0.13 eV (+2.4%) in the gap."], "doubts": ["Some of these results are doubtful; see the notes after them."], "thickness_at_the_crystal's_density_nm": 1.47, "r²SCAN+rVV10_phase": "Of the 81 bonds that its middle has as cut, it has broken 1, and it has made 0 new. As vectors they lie 0.24 Å from the crystal's. The coordination there is 6.5. So it keeps its phase. It is only metastable, as another film that was found lies 3.49 eV a cell (218 meV per cation) lower in r²SCAN+rVV10, at the same lattice. Of the 81 bonds that that one's middle has as cut, it has broken 9, and it has made 9 new. As vectors they lie 0.63 Å from the crystal's. The coordination there is 6.6. So it has left its phase, as it was cut. Of the compound's crystals that we calculated, each turned and strained to fit, the nearest to its middle is tetragonal (P4₂/nmc), with the atoms a root-mean-square 0.21 Å off, and the next is polar orthorhombic (Pca2₁), at 0.45 Å. That is no close fit.", "energies": {"about": "The film's energy over that of its crystal under the same strain, for the area of its two faces, so it's their mean.", "excess_energy_J_per_m2": {"r²SCAN+rVV10": 2.361, "r²SCAN": 2.087, "PBEsol": 1.988, "LDA": 2.295, "one-shot HSE06": 1.955, "HSE06": 1.949, "spread_as_percent_of_the_main_value": 17}, "the_compound's_usual_phase": "monoclinic (P2₁/c)", "the_film's_energy_over_that_phase's_crystal_meV_per_cation": {"r²SCAN+rVV10": 765.0, "r²SCAN": 716.0, "PBEsol": 668.3, "LDA": 706.4, "one-shot HSE06": 679.0, "HSE06": 677.7}, "its_own_crystal's_part_of_that_meV_per_cation": {"r²SCAN+rVV10": 115.3, "r²SCAN": 141.7, "PBEsol": 121.2, "LDA": 75.0, "one-shot HSE06": 141.1, "HSE06": 141.5}}, "r²SCAN+rVV10_stress": {"about": "The film's stress beyond its crystal's, as the mean of its two faces. It's positive where a face would shrink, and x is along the cell's first axis.", "excess_stress_N_per_m": {"xx": 0.62, "yy": 5.14, "xy": -0.79}, "the_crystal's_own_GPa": {"xx": -13.63, "yy": -11.32, "xy": -0.1}}, "r²SCAN+rVV10_polarisation": {"the_crystal's_bound_charge_by_formal_charges": "1.04 e on each face of the cell (47 μC/cm²), positive on the bottom", "cations'_mean_shift_against_the_anions_along_x_y_and_the_normal_A": {"in_the_crystal": [0.016, 0.189, -0.239], "in_the_film's_middle": [0.005, 0.221, -0.094]}, "about_that_shift": "The film's is the crystal's, plus the mean change in each middle cation's offset from the centre of the 8 anions that are its nearest in the unstrained crystal.", "that_shift_in_the_middle_along_the_crystal's_as_percent_of_it": 69}, "levels_eV": {"the_top's_vacuum_over_the_bottom's": {"r²SCAN+rVV10": 1.44, "r²SCAN": 1.43, "PBEsol": 1.2, "LDA": 1.22, "HSE06": 1.64}, "about_the_edges": "Against the vacuum beside each face. The film's own edges are its last filled and first empty levels, wherever in the film they lie. The crystal's edges are those of the bulk, placed by the mean potential at the middle layers' cations, so they leave out surface states and confinement.", "the_film's_own_edges": {"r²SCAN+rVV10": {"top": {"ionisation_energy": 6.52, "electron_affinity": 4.68}, "bottom": {"ionisation_energy": 5.07, "electron_affinity": 3.23}, "gap": 1.84}, "one-shot HSE06": {"top": {"ionisation_energy": 7.27, "electron_affinity": 4.22}, "bottom": {"ionisation_energy": 5.82, "electron_affinity": 2.77}, "gap": 3.05}, "HSE06": {"top": {"ionisation_energy": 7.23, "electron_affinity": 4.47}, "bottom": {"ionisation_energy": 5.59, "electron_affinity": 2.83}, "gap": 2.76}}, "the_crystal's_edges": {"r²SCAN+rVV10": {"top": {"ionisation_energy": 7.97, "electron_affinity": 3.4}, "bottom": {"ionisation_energy": 6.52, "electron_affinity": 1.95}, "gap": 4.57}, "one-shot HSE06": {"top": {"ionisation_energy": 8.72, "electron_affinity": 2.95}, "bottom": {"ionisation_energy": 7.27, "electron_affinity": 1.49}, "gap": 5.78}, "HSE06": {"top": {"ionisation_energy": 8.79, "electron_affinity": 3.09}, "bottom": {"ionisation_energy": 7.15, "electron_affinity": 1.45}, "gap": 5.7}}}, "r²SCAN+rVV10_structure": {"about": "Coordinations are Hoppe's effective ones, with their weighted bond lengths. An anion's charge is Bader's, with its hydrogens'. A face's anions are those down to 1.2 Å under its outer layer of cations.", "space_group_within_0.05_A": "P1", "its_cut_leaves_two_like_faces": false, "the_crystal": {"coordination": 6.8, "bond_A": 2.119, "bader_charge_e": 2.66, "anions": ["4 O on 3 cations at 2.09 Å, -1.33 e", "4 O on 4 cations at 2.16 Å, -1.34 e"]}, "layers_of_cations_from_the_top": {"coordination": [5.2, 6.4, 6.7, 6.6, 6.6, 6.2, 5.9, 4.6], "bond_A": [2.069, 2.113, 2.114, 2.113, 2.111, 2.1, 2.103, 2.033], "bader_charge_e": [2.6, 2.65, 2.66, 2.66, 2.67, 2.66, 2.63, 2.57]}, "spacings_between_them_A": [1.6, 1.983, 1.797, 1.871, 1.814, 1.798, 1.929], "their_changes_from_the_crystal's_percent": [-13.2, 8.3, -2.6, 2.1, -1.6, -1.8, 4.6], "each_face's_anions_and_any_foreign_ones_inside": {"top": ["2 O on 2 cations at 1.99 Å, -1.24 e", "3 O on 3 cations at 2.09 Å, -1.30 e"], "bottom": ["2 O on 2 cations at 2.01 Å, -1.28 e", "2 O on 3 cations at 2.16 Å, -1.34 e"]}, "cell_A": [[5.091, 0.0, 0.0], [0.018, 6.928, 0.0], [0.0, 0.0, 28.8]], "fractional_positions": {"O": "0.0583 0.7653 0.7577; 0.2077 0.2788 0.7364; 0.7290 0.2324 0.7294; 0.5948 0.6475 0.7277; 0.3349 0.9892 0.6864; 0.2221 0.5380 0.6705; 0.8443 0.9275 0.6686; 0.7430 0.4787 0.6577; 0.1287 0.2421 0.6242; 0.2226 0.7779 0.6050; 0.6128 0.1732 0.6044; 0.7198 0.7355 0.5968; 0.3425 0.4889 0.5590; 0.2419 0.0322 0.5408; 0.8563 0.4227 0.5403; 0.7506 0.9856 0.5311; 0.1189 0.7417 0.4958; 0.2384 0.2837 0.4781; 0.6041 0.6615 0.4767; 0.7310 0.2337 0.4664; 0.3591 0.9871 0.4364; 0.2376 0.5340 0.4137; 0.8744 0.8853 0.4117; 0.7409 0.4948 0.3995; 0.0924 0.2243 0.3841; 0.5840 0.0976 0.3519; 0.2683 0.7751 0.3462; 0.3971 0.4391 0.3249; 0.8243 0.7183 0.3155; 0.9390 0.2558 0.2998; 0.4510 0.9781 0.2603; 0.5405 0.4796 0.2423", "Hf": "0.0134 0.0181 0.7278; 0.5163 0.7460 0.6649; 0.0140 0.5150 0.6051; 0.5231 0.2515 0.5381; 0.0232 0.0218 0.4784; 0.5116 0.7524 0.4116; 0.0355 0.4961 0.3511; 0.5595 0.2410 0.2827", "Zr": "0.9469 0.5171 0.7268; 0.4560 0.2738 0.6785; 0.9510 0.0089 0.6006; 0.4566 0.7665 0.5428; 0.9556 0.5037 0.4725; 0.4639 0.2653 0.4133; 0.9718 0.0012 0.3490; 0.4848 0.7049 0.2835"}}, "notes_on_the_results": {"doubts": ["By formal charges, the crystal's polarisation and any moved ions leave over 11 μC/cm² on each face. So its energy and stress include those of the field and the changed polarisation throughout it, and aren't its faces' own.", "Any faces with which it leaves its phase are passed over, so its faces needn't be those that it has at other thicknesses.", "No barrier towards the lower film was calculated, so this one may only rest on a shoulder on the way there."]}, "run_times": ["a crystal's r²SCAN+rVV10 relaxation in VASP, with steps from PET-MAD, 5 runs (12 to 24 atoms): 246 to 776 s each on 16 vCPUs (AMD EPYC, Intel Xeon).", "a crystal's r²SCAN+rVV10 relaxation in VASP, with steps from PET-MAD (12 atoms): 557 s on 8 vCPUs (AMD EPYC).", "a search of the faces with the learned potential PET-MAD, 2 runs (48 atoms): 563 to 761 s each on 16 vCPUs (AMD EPYC, Intel Xeon).", "a film's r²SCAN+rVV10 relaxation in VASP, with steps from PET-MAD, 10 runs (48 atoms): 562 to 2,814 s each on 16 vCPUs (AMD EPYC, Intel Xeon).", "relaxations with the learned potential PET-MAD (48 atoms): 117 s on 8 vCPUs (AMD EPYC).", "a film's single points in VASP, in r²SCAN+rVV10, r²SCAN, PBEsol and the LDA, with Bader's charges by critic2 (48 atoms): 774 s on 16 vCPUs (AMD EPYC).", "a film's one-shot HSE06 single point in VASP, after one in r²SCAN+rVV10 (48 atoms): 867 s on 16 vCPUs (Intel Xeon).", "a film's HSE06 single point in VASP, after one in r²SCAN+rVV10 (48 atoms): 6,234 s on 32 vCPUs (AMD EPYC).", "a crystal's single points in VASP, in r²SCAN+rVV10, r²SCAN, PBEsol and the LDA, with Bader's charges by critic2, 2 runs (12 atoms): 135 to 154 s each on 8 vCPUs (AMD EPYC).", "a crystal's one-shot HSE06 single point in VASP, after one in r²SCAN+rVV10, 4 runs (12 atoms): 174 to 210 s each on 8 vCPUs (AMD EPYC).", "a crystal's HSE06 single point in VASP, after one in r²SCAN+rVV10, 4 runs (12 atoms): 835 to 1,441 s each on 32 vCPUs (AMD EPYC, Intel Xeon).", "a crystal's single points in VASP, in r²SCAN+rVV10, r²SCAN, PBEsol and the LDA, with Bader's charges by critic2, 2 runs (12 atoms): 169 to 322 s each on 16 vCPUs (AMD EPYC)."]}